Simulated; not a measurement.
{"formula": "La2CoN2", "space_group": "I4/mmm", "property": "Bader charges", "method": {"name": "r²SCAN, with Bader's analysis of the density", "program": "our DFT code", "known_error": "In our tests on over 100 crystals, our DFT code's and VASP's mean charges of an element differed by 0.01 e in the median, and by about 0.3 e at most, in perchlorates, where our DFT code's match a calculation with all the electrons."}, "notes": ["A Bader charge is not an oxidation state: in a salt it's usually smaller, and in an alloy it also counts how the atoms share the space.", "Our own script averages the atoms' charges, and gives any maximum of the density on a bond between two like atoms of a non-metal or metalloid to those atoms.", "Electrons between the atoms, as in an electride, count as an atom's unless the density has a maximum there.", "The remaining notes are on the crystal's structure and ground state.", "r²SCAN can give a metal moments that are too large, or that the real one lacks, and can choose the wrong order.", "r²SCAN puts the magnetic metals Cr, Fe and Co too low in energy beside many of their compounds, so this crystal's energy above the hull may be too high."], "caution": "The crystal's structure or ground state is in some doubt; see the notes after the results.", "values": {"mean_charges_e": {"La": 1.65, "Co": 0.04, "N": -1.67}, "mean_basin_volumes_Å3": {"La": 20.3, "Co": 16.9, "N": 14.3}}, "structure": {"cell": {"a": 3.792, "c": 11.984}, "sites": [["La", "4e", 0, 0, 0.3562], ["Co", "2a", 0, 0, 0], ["N", "4e", 0, 0, 0.1518]], "relaxed_in": "r²SCAN", "starting_structure": "a calculated one from the Alexandria database"}, "ground_state": {"method": "r²SCAN", "program": "our DFT code", "energy_above_hull_meV_per_atom": 57, "magnetic_order": "antiferromagnetic", "kind_of_order_is_decided_in_this_method": false}, "notes_on_the_results": {"notes": ["The remaining notes are on the crystal's structure and ground state.", "The magnetic order is undecided, since the lowest states are too close to rank with confidence.", "A non-collinear magnetic order, of which none was calculated, is likely to be lower."]}, "run_times": {"this_property": ["Our DFT code, r²SCAN single point with Bader charges (10 atoms, 512 k-points, spin-polarised): 98 s on 16 vCPUs (AMD EPYC)."]}}